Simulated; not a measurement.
{"formula": "C10H15AuClOP", "space_group": "P-1", "property": "effective masses", "method": {"name": "r²SCAN+rVV10 without spin–orbit coupling or phonons, as the bare bands' conductivity masses, averaged over each edge's carriers at 300 K", "program": "The DFT code and BoltzTraP2 26.3.1"}, "notes": ["A carrier's mass is the harmonic mean over directions.", "The distance to the next band is the least at one k-point, among the states within 0.1 eV of the edge.", "Spin–orbit coupling on its heavy atoms can change the masses markedly.", "Values are capped at 50 mₑ. A heavier mass is only rough, and the interpolation's noise can make it far too light.", "Coordinates of k are in the reciprocal axes of the conventional cell.", "The remaining notes are on the crystal's structure and ground state.", "In a crystal of molecules, the gap in r²SCAN+rVV10 was typically 35 to 45% narrower than by G₀W₀ in our tests."], "caution": "Some of these results are doubtful; see the notes after them.", "values": {"electron_mass_mₑ": 7.4, "electron_masses_by_direction_mₑ": {"at 5° from c": 3.9, "at 14° from [110]": 9.3, "at 14° from [1−10]": 25}, "electron_density_of_states_mass_mₑ": 9.5, "effective_density_of_conduction_states_at_300_K_per_cm3": 7.4e+20, "conduction_bottom_at": "zone-boundary point k = (0, 0, 0.5)", "distance_to_the_next_conduction_band_eV": 0.0, "hole_mass_mₑ": 3.5, "hole_masses_by_direction_mₑ": {"along c": 1.2, "at 3° from the normal to the bc plane": 29, "at 5° from b": "over 50"}, "hole_density_of_states_mass_mₑ": 7.1, "effective_density_of_valence_states_at_300_K_per_cm3": 4.8e+20, "valence_top_at": "near k = (0.36, −0.33, 0)", "distance_to_the_next_valence_band_eV": 0.22}, "structure": {"cell": {"a": 6.242, "b": 9.772, "c": 9.784, "alpha": 94.86, "beta": 91.6, "gamma": 105.41}, "sites": [["Au", "2i", 0.2142, 0.0369, 0.1288], ["H", "2i", 0.0422, 0.7677, 0.253], ["H", "2i", 0.0004, 0.4827, 0.2996], ["H", "2i", 0.0451, 0.3938, 0.049], ["H", "2i", 0.119, 0.7483, 0.4993], ["H", "2i", 0.206, 0.8195, 0.842], ["H", "2i", 0.2104, 0.4885, 0.4277], ["H", "2i", 0.2649, 0.6067, 0.2979], ["H", "2i", 0.2864, 0.3399, 0.0067], ["H", "2i", 0.2888, 0.1573, 0.8205], ["H", "2i", 0.3063, 0.5221, 0.0555], ["H", "2i", 0.3975, 0.4728, 0.7652], ["H", "2i", 0.4168, 0.6552, 0.8092], ["H", "2i", 0.4436, 0.5926, 0.6368], ["H", "2i", 0.4787, 0.1331, 0.4036], ["H", "2i", 0.4487, 0.8883, 0.3499], ["C", "2i", 0.0278, 0.2213, 0.5334], ["C", "2i", 0.0704, 0.2096, 0.6714], ["C", "2i", 0.1743, 0.1932, 0.4363], ["C", "2i", 0.1788, 0.4983, 0.319], ["C", "2i", 0.2224, 0.4127, 0.0749], ["C", "2i", 0.2572, 0.1688, 0.7131], ["C", "2i", 0.2674, 0.3941, 0.226], ["C", "2i", 0.364, 0.1545, 0.4788], ["C", "2i", 0.4048, 0.1424, 0.6169], ["C", "2i", 0.4829, 0.5814, 0.7441], ["P", "2i", 0.1219, 0.2092, 0.2572], ["O", "2i", 0.1378, 0.7994, 0.7473], ["Cl", "2i", 0.3175, 0.8342, 0.0383]], "relaxed_in": "r²SCAN+rVV10", "starting_structure": "a measured one from the Crystallography Open Database"}, "ground_state": {"method": "r²SCAN+rVV10", "program": "dft", "energy_above_hull_meV_per_atom": 91, "magnetic_order": "none"}, "notes_on_the_results": {"notes": ["Holes, whose edge lies at a point near k = (0.36, −0.33, 0): 1.23 mₑ along c, 29.4 at 3° from the normal to the bc plane and 70 at 5° from b, with a harmonic mean of 3.49. Their density-of-states mass, with all bands and valleys, is 7.13 mₑ. At the edge's own wavevector, the next band lies 0.43 eV lower. Among the states within 0.1 eV of the edge, that vertical distance falls to about 0.22 eV.", "HSE06 puts the conduction bottom at zone-boundary point k = (0.5, 0, −0.5), so the electrons' masses may differ from these.", "HSE06 puts the valence top at zone-boundary point k = (0.5, −0.5, 0), so the holes' masses may differ from these.", "The remaining notes are on the crystal's structure and ground state.", "Its volume ends 6% smaller than in the measured structure from which it began. The calculation leaves out thermal and zero-point expansion."], "on_the_method": {"known_error": "We have no test on crystals of molecules or on bands as narrow as its electrons' and holes', whose masses depend strongly on the functional, and whose real carriers often hop as small polarons."}}, "run_times": {"this_property": ["r²SCAN+rVV10 single point with band energies, 6 runs (58 atoms, 16 k-points): from 12 s (bands at 2 k-points) to 2.3 min (bands at 304 k-points) on 16 vCPUs, summing to 6.3 min.", "BoltzTraP2, band interpolation and Boltzmann transport (58 atoms, 6 bands, 593 irreducible k-points): 7 s on 4 vCPUs (AMD EPYC).", "Together these used 1.7 vCPU-hours."]}}